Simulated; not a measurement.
{"fragment": "O", "formula": "O", "covered_by": "C*, 15 in the cell, or 11.1 a nm²", "face": "Mo₃Si(110)", "about": "Part of a network of reactions for the thermal atomic layer deposition of Mo3Si on itself. The slab was cut from the crystal at rev-vdW-DF2's lattice (a = 4.891 Å), and is 6.7 Å thick, with its lowest 44% of atoms held and Si outermost. In rev-vdW-DF2 it had the lowest surface energy of 15 endings of 5 low-index faces that aren't polar, each in its smallest cell, at chemical potentials midway between those of the film's equilibria with its two neighbouring solids. In rev-vdW-DF2's tests of this slab with Cl, CO and an adatom, a finer k-mesh than the energies' moved an energy of adsorption by up to 0.008 eV (0.5%), a wider cell (where the site was the same) by 0.005 eV (0.3%), and more held layers by 0.05 eV (3.1%), where the percentages are of those energies' mean size.", "method": "Plane-wave PAW DFT in our DFT code. rev-vdW-DF2 made the structures and vibrations, from starts that learned potentials proposed, and r²SCAN+rVV10, optB88-vdW and RPBE are single points on those structures. optB88-vdW is close kin to rev-vdW-DF2, so their agreement shows little. RPBE has no dispersion, so it binds large fragments too weakly, to the slab and to each other. A star marks what is adsorbed. Energies are electronic, with no zero-point energy unless they say so. PET-MAD ran with D3 dispersion. The slab is Mo48Si24, with its lowest 32 atoms held, in a cell of 1.35 nm² by 22.5 Å, with a dipole correction. Its k-mesh is 2×2 shifted for structures and 3×3 shifted for energies, which are extrapolated from a Gaussian smearing of 0.2 eV. Each energy had a search for lower electronic states. rev-vdW-DF2's also tested for a magnet, and the other methods have spin only where it found one. In a bond or a structure the slab's atoms are marked (s) and the layer's (l), and z is from the slab's highest atom under the layer alone. Atoms count as bonded within 1.22 times the sum of their covalent radii plus 0.1 Å, and hollows of different stacking aren't told apart. Wavenumbers are with the slab held still, so by the reduced mass the stretch of a bond to one of its atoms is too low, by up to about half where that atom is much the lighter. The layer is held still too, so the stretch of a heavy atom's bond to one of its light atoms can be several times too low. The layer's copies are spectators, and whatever the equation names is added to them. Every structure has that same count, which stay whole on the slab but are arranged anew, and its energy is taken against the layer alone, as its own search arranged it, which needn't be the lowest way. What is added can squeeze the spectators into the rest of a small cell, which can cost more than on a wide face at this coverage. Only a metal atom that is added, bare or in a complex, may bond to spectators, and not if one of its ligands is their like. Any other bond to one counts as another species, and so as another step. Whether such a layer would form, or last at a process's temperature, isn't tested here.", "the_layer_alone_in_rev-vdW-DF2": {"copies_by_their_bonds": {"C to 2 Mo and 2 Si": 6, "C to 5 Mo and 1 Si": 3, "C to 4 Mo and 1 Si": 3, "C to 3 Mo and 1 Si": 2, "C to 2 Mo and 1 Si": 1}, "copies_under_a_slab_atom": 7, "it_rebuilds_the_face": "It moves atoms of the slab by up to about 1.6 Å."}, "known_errors": ["Against 9 binding energies of H, O and small molecules on Ru, Rh and Ir, derived from measurements, the mean absolute error was 0.33 eV (29% of the mean size) in rev-vdW-DF2, 0.49 (43%) in r²SCAN+rVV10, 0.33 (29%) in optB88-vdW and 0.29 (25%) in RPBE. In rev-vdW-DF2, all of them were too strong. RPBE's error is mostly that of NH₃ and two alkanes, which it binds too weakly or not at all. In rev-vdW-DF2, 7 differences between them of over 0.2 eV (0.61 on average) were 25% off, and 100% had the right sign. So rev-vdW-DF2 missed our pass mark (0.2 eV and 25%, with differences under 50% off and 85% right in sign). Trends between faces are barely tested. No measured case had a halogen, a precursor or a large ligand, or was on Mo or a compound.", "That check is of clean faces. Among spectators only two values were checked, water's binding among O on Ru and CO's barrier to burning among O on Rh (with 0.44 of a layer, against the measured 0.5), and the mean absolute error was 0.18 eV (20% of the mean size) in rev-vdW-DF2, 0.33 (37%) in r²SCAN+rVV10, 0.18 (21%) in optB88-vdW and 0.27 (30%) in RPBE. These are too few for a pass.", "A lower arrangement may exist. A fragment that is no step's reactant has seldom had such a start.", "Of 161 random states and tops on covered faces, a search twice as long from another seed found one lower by over 0.1 eV for 29 (18%), by 1.12 eV at most, and only a higher one for 25. It found one for 1 of the 2 that had none.", "In 14 random cases with no spin in the narrower cells, VASP's r²SCAN+rVV10 gave the saddles' heights over their two ends within 0.008 eV of this program's on average (1.0% of their mean size), and 0.04 eV at worst."], "search": "The learned potential PET-MAD relaxed 120 starts, and then 64 changes to the lowest. Some were set aside, as two spectators came within bonding distance (67 starts); it bonded to a spectator (5 starts); one of the slab's atoms left its site (3 starts). Another learned potential relaxed the lowest again. DFT relaxed 2 of the proposed structures.", "reaction": "H2O(g) → O* + H2(g)", "its_energy_eV": {"covered": {"rev-vdW-DF2": -0.91, "r²SCAN+rVV10": -1.02, "optB88-vdW": -1.0, "RPBE": -0.53, "range": "0.49 eV, 57% of their mean size (0.11 eV without RPBE)", "signs": "agree"}, "clean": {"rev-vdW-DF2": -0.66, "r²SCAN+rVV10": -0.6, "optB88-vdW": -0.76, "RPBE": -0.25}}, "rise_from_the_clean_face_eV": {"rev-vdW-DF2": -0.25, "r²SCAN+rVV10": -0.42, "optB88-vdW": -0.24, "RPBE": -0.28, "range": "0.18 eV, 61% of their mean size (0.18 eV without RPBE)", "signs": "agree"}, "in_rev-vdW-DF2": {"bonded": "O to 2 Mo and 1 Si", "bonded_on_the_clean_face": "O to 2 Mo and 1 Si", "bonds_to_the_slab_Å": {"O1–Si(s)": [1.66], "O1–Mo(s)": [2.12, 2.35]}, "bader_charge_e": -1.38, "work_function_eV": {"the_layer_alone": 4.9, "with_it": 4.92}, "wavenumbers_cm-1": "242 376 652", "to_the_nearest_spectators_Å": ["O1–C(l) 2.73", "O1–C(l) 3.23", "O1–C(l) 3.23"], "structure_Å": "O1 0.00 0.00 0.30; Mo(s) 0.81 1.23 -1.53; Mo(s) -1.62 -0.38 -1.02; Si(s) 0.80 -1.32 -0.33; C(l) 1.90 -0.58 -1.57; C(l) -0.37 2.96 -0.95; C(l) -0.84 0.64 -2.75"}, "notes_on_the_results": {"doubts": ["O*, with the layer, moves an atom of the slab by about 1.45 Å, so it doesn't simply lie on the face as that was cut."]}, "run_times": ["a search for a fragment's layers with the learned potential PET-MAD (92 atoms): 2,992 s on 16 vCPUs (AMD EPYC).", "anneals by molecular dynamics, and relaxations with a learned potential, and not DFT (87 atoms): 135 s on one shared H100.", "relaxations with a learned potential, and not DFT, 2 runs (87 to 88 atoms): 1 to 2 s each on one shared H100.", "rev-vdW-DF2 relaxation of a slab in our DFT code, 7 runs (87 to 88 atoms): 83 to 255 s each on 16 vCPUs (AMD EPYC, Intel Xeon).", "rev-vdW-DF2 single point on a slab in our DFT code, with a search for lower electronic states, 6 runs (87 to 88 atoms): 23 to 624 s each on 16 vCPUs (AMD EPYC, Intel Xeon).", "a search for a fragment's poses with the learned potential PET-MAD (73 atoms): 76 s on 16 vCPUs (AMD EPYC).", "a search for a fragment's poses among spectators with the learned potential PET-MAD (88 atoms): 724 s on 16 vCPUs (AMD EPYC).", "r²SCAN+rVV10 single point on a slab in our DFT code, with a search for lower electronic states, 3 runs (87 to 88 atoms): 102 to 581 s each on 16 vCPUs (AMD EPYC, Intel Xeon).", "optB88-vdW single point on a slab in our DFT code, with a search for lower electronic states, 3 runs (87 to 88 atoms): 59 to 248 s each on 16 vCPUs (AMD EPYC, Intel Xeon).", "RPBE single point on a slab in our DFT code, with a search for lower electronic states, 3 runs (87 to 88 atoms): 40 to 61 s each on 16 vCPUs (AMD EPYC, Intel Xeon).", "rev-vdW-DF2 force constants of an adsorbate by finite differences in our DFT code (88 atoms): 142 s on 16 vCPUs (Intel Xeon)."]}